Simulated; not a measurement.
{"formula": "MgAl2O4", "space_group": "Cmcm", "property": "point defect", "of": {"defect": "Mg on Al's site"}, "method": {"name": "HSE06 supercell at one k-point, with the atoms held where r²SCAN left them after a search in PBEsol, and corrected for its size", "program": "VASP 6.6.1, with our DFT code for the band gap and the permittivities, and pydefect 0.10.1 for the correction", "known_error": "This sort of defect wasn't checked systematically, but donors' levels deeper than 0.1 eV were 0.3 eV from measured ones on average, and anion vacancies' 0.5 eV; it binds localised holes less deeply than our study in r²SCAN, by up to 2 eV in the widest gaps."}, "notes": ["Charges from +1 to −1 were calculated, in a supercell of 112 atoms whose images lie 10.7 Å apart. There, at one mean-value k-point, away from Γ, VASP relaxed seven defect structures with PBEsol, and then, with r²SCAN, the best at each charge that the defect held. A relaxation stops, often at its first step in the second functional, once it is predicted to gain under 4 meV more in the first or 8 meV in the second, and that gain is counted. One that runs out of steps may have up to 50 meV left. The size correction (after Kumagai and Oba) uses a static permittivity of 11.5 to 18.4 by axis.", "Only the nearest neighbours are listed, so longer bonds may be left out.", "The remaining notes are on the crystal's structure and ground state.", "The gap in r²SCAN is typically 20 to 30% too narrow, by our tests."], "caution": "Some of these results are doubtful; see the notes after them.", "structure": {"cell": {"a": 2.775, "b": 9.17, "c": 9.372}, "sites": [["Mg", "4c", 0, 0.1113, 0.25], ["Al", "8f", 0, 0.3656, 0.0731], ["O", "4a", 0, 0, 0], ["O", "4c", 0, 0.4518, 0.25], ["O", "8f", 0, 0.2699, 0.6101]], "relaxed_in": "r²SCAN", "starting_structure": "a calculated one from the Open Quantum Materials Database"}, "values": {"host_band_gap_eV": 7.12, "stable_charges": [0, -1], "further_charges_may_be_stable": true, "transition_levels": [{"charges": "0/-1", "above_valence_band_eV": null, "below_conduction_band_eV": null}]}, "ground_state": {"method": "r²SCAN", "program": "our DFT code", "energy_above_hull_meV_per_atom": 97, "magnetic_order": "none"}, "notes_on_the_results": {"notes": ["VASP then ran HSE06 on two of the defect's structures and on the perfect cell, with the atoms held. Those are the states that were stable in r²SCAN or might become so, and the hybrid hasn't tested any other charge. The valence-band top is the perfect cell's highest level, moved by r²SCAN's step from its k-point to the true top, and the gap of 7.1 eV is HSE06's by our DFT code.", "As the Fermi level rises through the gap, the defect's charge goes from 0 to −1. (0/−1) isn't settled: at a charge of 0, the study in r²SCAN, with self-interaction taken out, traps its hole, and the hybrid binds it less than that study does, and by under 0.6 eV if at all, on a structure from that study. It isn't known whether the defect can turn positive.", "Counting from the valence-band top, the study from r²SCAN's energies, in the same gap, has (0/−1) at 1.47 eV. That study's energy at a charge of 0 isn't plain r²SCAN's, whose self-interaction tends to spread a carrier. The trapped hole's energy is taken from its orbital, as calculated in the same structure without that carrier.", "At a charge of −1, it has 6 O at 1.94 to 2.06 Å, where Al had 6 O at 1.84 to 1.98 Å.", "With self-interaction taken out, the study in r²SCAN traps a hole 1.47 eV from the valence-band top, at a charge of 0. Methods can differ by half an eV or more on such a carrier, even on one structure.", "These further numbers aren't settled. A state at a charge of 0 isn't counted, since a carrier is bound less than in r²SCAN with its self-interaction taken out. If it is counted, then by HSE06's own states, at 0 and −1, (0/−1) lies 0.56 eV above the valence-band top.", "No starting structure put a second hole into the first one's distortion, so a state with two may lie lower than any here, which would deepen its level or add one.", "HSE06 often makes so wide a gap too narrow, by a few tenths of an eV or, in the widest, by over 2 eV, so levels may lie further from one edge or both than is given, and one just inside the true gap may be missed.", "The remaining notes are on the crystal's structure and ground state.", "The crystal lies 97 meV per atom above another structure of this formula, a measured one (COD 9005807) in space group Fd-3m."]}, "run_times": {"this_property": ["Our DFT code, r²SCAN single point (14 atoms, 80 k-points): 6 s on 4 vCPUs (AMD EPYC).", "Our DFT code, HSE06 single point with band energies (14 atoms, 40 k-points, bands at 3 k-points): 22 s on 16 vCPUs (AMD EPYC).", "Our DFT code, r²SCAN single point with band energies (14 atoms, 225 k-points, bands at 4 k-points): 14 s on 4 vCPUs (Intel Xeon).", "Our DFT code, r²SCAN DFPT Γ-point phonons, permittivity and Born charges with their ground state (14 atoms, 80 k-points, further k-points of its own for the field's response): 14 s on 16 vCPUs (AMD EPYC).", "pydefect, finite-size charge corrections, 15 runs: 2 to 3 s each on 4 vCPUs, summing to 34 s.", "Its runs, timed or not, include those on the perfect crystal, and the semilocal search for the defect's structures."]}}